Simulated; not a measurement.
{"formula": "Ag2HgCdF8", "space_group": "F222", "property": "relaxed structure and formation energy", "method": {"name": "r²SCAN", "program": "dft", "known_error": "On oxides and halides in our tests, it missed measured formation enthalpies by 0.07 eV per atom and volumes by 1% on average. Its competing phases and elements may have used any of our builds. Put on one zero, their energies agreed within 0.13 meV per atom in nine of ten, but about one magnetic run in fifty ended in another state."}, "notes": ["DFT took every step of the relaxation. No distortion of lower symmetry was looked for, except any that an order of spins or orbitals brings, so the crystal may be unstable against one.", "The values with spin–orbit coupling rest on a further run, with no atom moved and the spins started along c. All the others leave it out.", "The hull is built from a list of measured and predicted phases of these elements, in the same method. Most of those were relaxed by a learned potential and then loosely by DFT, which in a few left the potential's cell as it was.", "In our tests the cohesive energies of 22 transition metals missed by 0.4 eV per atom on average, and a compound carries its elements' errors in proportion.", "A label such as Ag1 counts that element's sites, in the structure's order.", "Our list of phases has no other structure of this formula, so none was compared.", "r²SCAN can choose the wrong magnetic order, or give one to a crystal that really has none."], "caution": "Some of these results are doubtful; see the notes after them.", "values": {"formation_energy_eV_per_atom": -1.673, "energy_above_hull_meV_per_atom": 23, "cohesive_energy_eV_per_atom": 2.87, "band_gap_eV": 1.08, "gap_is_direct": false, "least_direct_gap_eV": 1.29, "density_g_per_cm3": 6.89, "volume_Å3_per_atom": 13.67, "magnetic_order": "ferromagnetic", "kind_of_order_is_decided_in_this_method": false, "net_moment_μB_per_formula_unit": 2.0, "formation_energy_with_spin_orbit_eV_per_atom": -1.668, "band_gap_with_spin_orbit_eV": 1.04, "dimensions_of_bonding": 3, "is_polar": false, "nearest_neighbours_Å": {"Ag–F": 2.12, "Cd–F": 2.32, "Hg–F": 2.36}, "neighbours": {"Ag1": "8 F (4 at 2.12 and 4 at 2.68 Å) [distorted AgF₈ cube]", "Ag2": "8 F (4 at 2.12 and 4 at 2.68 Å) [distorted AgF₈ cube]", "Hg": "8 F (4 at 2.36 and 4 at 2.44 Å) [HgF₈ cube]", "Cd": "8 F (4 at 2.32 and 4 at 2.37 Å) [CdF₈ cube]", "F1": "2 Ag at 2.12 and 2.68 Å, 1 Cd at 2.32 Å and 1 Hg at 2.44 Å", "F2": "2 Ag at 2.12 and 2.68 Å, 1 Hg at 2.36 Å and 1 Cd at 2.37 Å"}, "shortest_distances_of_other_pairs_Å": {"Ag–Hg": 3.6, "Ag–Cd": 3.6, "Ag–Ag": 3.88, "Hg–Cd": 3.88}, "lowest_mixture_of_other_formulas": [{"formula": "AgCdF4", "space_group": "I4/mcm", "share_of_atoms": 0.5, "formation_energy_eV_per_atom": -1.915, "structure_is_by_analogy": true}, {"formula": "AgHgF4", "space_group": "I4/mcm", "share_of_atoms": 0.5, "formation_energy_eV_per_atom": -1.477, "structure_is_from": "Alexandria"}], "energy_above_that_mixture_meV_per_atom": 23}, "structure": {"cell": {"a": 7.206, "b": 8.323, "c": 10.939}, "sites": [["Ag", "4a", 0, 0, 0], ["Ag", "4c", 0.25, 0.25, 0.25], ["Hg", "4d", 0.25, 0.25, 0.75], ["Cd", "4b", 0, 0, 0.5], ["F", "16k", 0.0277, 0.2243, 0.3754], ["F", "16k", 0.228, 0.0231, 0.8787]], "relaxed_in": "r²SCAN", "before_relaxation": {"source": "a calculated one from the Alexandria database", "space_group": "F222", "cell": {"a": 7.336, "b": 8.559, "c": 11.143}, "sites": [["Ag", "4a", 0, 0, 0], ["Ag", "4c", 0.25, 0.25, 0.25], ["Hg", "4d", 0.25, 0.25, 0.75], ["Cd", "4b", 0, 0, 0.5], ["F", "16k", 0.0281, 0.2221, 0.3746], ["F", "16k", 0.2279, 0.0257, 0.8794]]}}, "notes_on_the_results": {"notes": ["Through its 8 F, each Ag shares edges with 4 Ag, 4 Hg and 4 Cd. Through its 8 F, Hg shares edges with 8 Ag and 4 Cd. Through its 8 F, Cd shares edges with 8 Ag and 4 Hg.", "Started from a learned potential's guess instead, DFT relaxes the crystal into another form, which isn't clearly lower.", "The formation energy is relative to fcc Ag, solid Hg, hcp Cd and F₂ molecules.", "The magnetic order is undecided, since the lowest states are too close to rank with confidence.", "The gap depends on the order: in r²SCAN and on the same k-points, another state, with opposed spins and no net moment, has a gap that is 0.15 eV wider.", "The band gap runs from the top of the valence bands at the zone-boundary point k = (0, 0, 1) in the majority spin to the bottom of the conduction bands at Γ in the other. The least direct gap within one spin lies at Γ. Here k is in the reciprocal axes of the conventional cell.", "Without a U, the gap in r²SCAN of a compound with moments on an open d shell can be several times too narrow."]}, "run_times": {"relaxation_and_ground_state": ["The learned potential PET-MAD, first guess at the structure, which DFT may not use (12 atoms): 14 s on 4 vCPUs (AMD EPYC).", "r²SCAN single point, 15 runs: from 13 s (12 atoms, 45 k-points, light settings) to 56 s (12 atoms, 128 k-points, spin-polarised, light settings) on 4 vCPUs (Intel Xeon), summing to 7.4 min.", "r²SCAN single point, 8 runs: from 11 s (24 atoms, 64 k-points, spin-polarised, light settings) to 39 s (48 atoms, 16 k-points, spin-polarised, light settings) on 16 vCPUs, summing to 2.7 min.", "r²SCAN relaxation, 8 runs (spin-polarised): from 15 s (12 atoms, 4×4×4 k-mesh, 5 steps) to 2.5 min (48 atoms, 64 k-points, 2 steps) on 16 vCPUs (Intel Xeon), summing to 7.3 min.", "r²SCAN relaxation (12 atoms, 45 k-points, spin-polarised, 6 steps): 41 s on 4 vCPUs (Intel Xeon).", "r²SCAN single point with band energies, 2 runs (12 atoms, 256 k-points, spin-polarised): 27 s (bands at 28 k-points) and 36 s (bands at 81 k-points) on 16 vCPUs (Intel Xeon).", "r²SCAN single point with band energies (12 atoms, 45 k-points, bands at 16 k-points, spin-polarised): 30 s on 4 vCPUs (Intel Xeon).", "r²SCAN+SOC single point with band energies (12 atoms, 45 k-points, bands at 16 k-points): 15 s on 16 vCPUs (Intel Xeon).", "Together these used 3.6 vCPU-hours."]}}